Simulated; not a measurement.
{"formula": "C3H7CoNO7", "space_group": "P2_12_12_1", "property": "band gap", "method": {"name": "HSE06, without phonons or spin–orbit coupling", "program": "dft", "known_error": "In our tests on 44 magnetic insulators of 3d metals, HSE06 missed the measured gap, mostly an edge of absorption, by 0.7 eV on average, and was usually too wide."}, "notes": ["Excitations within a partly filled d shell can absorb light far below this gap.", "Coordinates of k are in the reciprocal axes of the conventional cell.", "The remaining notes are on the crystal's structure and ground state.", "r²SCAN+U+rVV10 can choose the wrong magnetic order, or give one to a crystal that really has none."], "structure": {"cell": {"a": 7.638, "b": 7.727, "c": 12.762}, "sites": [["N", "4a", -0.0008, 0.134, 0.2683], ["H", "4a", 0.0471, 0.659, 0.719], ["H", "4a", 0.0587, 0.1029, 0.3391], ["H", "4a", 0.092, 0.7313, 0.2193], ["H", "4a", 0.0933, 0.1737, 0.2137], ["H", "4a", 0.0935, 0.8091, 0.0402], ["H", "4a", 0.205, 0.5281, 0.2909], ["H", "4a", 0.2317, 0.7109, 0.4664], ["Co", "4a", 0.0606, 0.9931, 0.5864], ["C", "4a", 0.078, 0.2227, 0.7636], ["C", "4a", 0.1848, 0.2777, 0.0363], ["C", "4a", 0.1815, 0.7856, 0.973], ["O", "4a", 0.043, 0.3578, 0.0401], ["O", "4a", 0.0848, 0.4867, 0.2735], ["O", "4a", 0.1054, 0.3683, 0.8054], ["O", "4a", 0.1443, 0.6681, 0.9096], ["O", "4a", 0.1857, 0.1184, 0.4643], ["O", "4a", 0.1851, 0.1483, 0.7039], ["O", "4a", 0.2398, 0.182, 0.1098]], "relaxed_in": "r²SCAN+U+rVV10 (U = 2.3 eV on Co)", "starting_structure": "a measured one from the Crystallography Open Database"}, "values": {"band_gap_eV": 4.8, "gap_type": "direct", "valence_top_at": "zone-boundary point k = (0, 0.5, 0)", "conduction_bottom_at": "zone-boundary point k = (0, 0.5, 0)", "least_direct_gap_eV": 4.8, "sizes_of_the_largest_moments_within_atomic_spheres_μB": {"Co": 2.64}}, "ground_state": {"method": "r²SCAN+U+rVV10", "program": "dft", "energy_above_hull_meV_per_atom": 222, "band_gap_eV": 3.71, "magnetic_order": "antiferromagnetic"}, "run_times": {"this_property": ["HSE06 single point with band energies (76 atoms, 8 k-points, bands at 4 k-points, spin-polarised): 4.1 min on 32 vCPUs (Intel Xeon)."]}}